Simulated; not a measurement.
{"formula": "KBa3IrO6", "space_group": "R-3c", "property": "Bader charges", "method": {"name": "r²SCAN, with Bader's analysis of the density", "program": "our DFT code", "known_error": "In our tests on over 100 crystals, our DFT code's and VASP's mean charges of an element differed by 0.01 e in the median, and by about 0.3 e at most, in perchlorates, where our DFT code's match a calculation with all the electrons."}, "notes": ["Sites are numbered by element in the order of the structure's list, and are given only where an element's atoms differ by 0.05 e or more.", "A range is over the atoms of one site, which the magnetic order or its distortion makes unlike.", "A Bader charge is not an oxidation state: in a salt it's usually smaller, and in an alloy it also counts how the atoms share the space.", "Our own script averages the atoms' charges, and gives any maximum of the density on a bond between two like atoms of a non-metal or metalloid to those atoms.", "The values leave out spin–orbit coupling.", "The remaining notes are on the crystal's structure and ground state.", "With spin–orbit coupling a gap in r²SCAN is usually too narrow, so it needn't be nearer the real one than the gap without.", "The magnetic orders were compared without spin–orbit coupling, which is strong on Ir, and can change which is lowest.", "r²SCAN can choose the wrong magnetic order, or give one to a crystal that really has none."], "caution": "The crystal's structure or ground state is in some doubt; see the notes after the results.", "values": {"mean_charges_e": {"K": 0.79, "Ba": 1.55, "Ir": 1.89, "O": -1.22}, "charges_of_unlike_sites_e": {"O": {"from": -1.24, "to": -1.19}}, "mean_basin_volumes_Å3": {"K": 17.6, "Ba": 24.1, "Ir": 11.3, "O": 14.2}}, "structure": {"cell": {"a": 10.089, "c": 12.678}, "sites": [["K", "6a", 0, 0, 0.25], ["Ba", "18e", 0.3595, 0, 0.25], ["Ir", "6b", 0, 0, 0], ["O", "36f", 0.0185, 0.1721, 0.4095]], "relaxed_in": "r²SCAN", "starting_structure": "a guess, made by putting other elements into another crystal's structure, and relaxing or resizing it with learned potentials"}, "ground_state": {"method": "r²SCAN", "program": "our DFT code", "energy_above_hull_meV_per_atom": 0, "magnetic_order": "antiferromagnetic"}, "notes_on_the_results": {"notes": ["The remaining notes are on the crystal's structure and ground state.", "In its magnetic order, a distortion strains the crystal by up to 0.3% and shifts atoms by up to 0.06 Å, which is averaged out in the structure that is given.", "The ground state's band edges weren't searched for again with spin–orbit coupling, so its gap with that may be too wide.", "Without a U, the gap in r²SCAN of a compound with moments on an open d shell can be several times too narrow.", "By the formula's charges, its Ir has four 5d electrons, and in an octahedron spin–orbit coupling usually leaves such an ion with no moment (J = 0). So the real crystal may well have no moments on Ir, and no order of them. In our tests K₂OsBr₆ and Ba₂YIrO₆ kept their moments even with the coupling, though both are really non-magnetic (Warzanowski et al., doi:10.1103/PhysRevB.108.125120, 2023; and Hammerath et al., arXiv:1707.06027, 2017)."]}, "run_times": {"this_property": ["Our DFT code, r²SCAN single point with Bader charges (44 atoms, 128 k-points, spin-polarised): 2.2 min on 16 vCPUs (AMD EPYC)."]}}